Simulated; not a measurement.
{"formula": "CsCdSnCl5", "space_group": "C2/c", "property": "orbital make-up of the electronic states", "method": {"name": "r²SCAN+rVV10, with Löwdin's projections of the states", "program": "our DFT code", "known_error": "In our tests on 61 crystals, our DFT code and VASP agreed within 0.05 eV on a centre and 1 point on a share nine times in ten, but another choice of orbitals often changes a share by 10 to 60% of itself, and typically moves a centre by 0.1 eV, or by 0.3 for an early metal's d and 0.7 for a metal's p."}, "notes": ["Our DFT code projects the states on free atoms' orbitals, made orthogonal by Löwdin's method, and our own script averages over energy, so counts and shares are approximate.", "A shell's centre is the mean energy of the middle 80% of its filled states, over all its element's atoms, and its marks are the means around their 10% and 90% points. Its count includes its share of the bonds, so a formally empty shell has one too.", "In our tests against measurement (in arXiv:1505.05245 and arXiv:2007.11150), r²SCAN put the d states of Zn and Cd 1.6 to 3.2 eV too high.", "Energies are from the valence-band top, and states are counted down to −17 eV. A shell may have gaps between its marks, so its centre is a mean and needn't be a level. Weight in a distant band can pull a mark far out, and the centre too.", "The shares of the highest filled and the lowest empty state are means over any states that are degenerate with them. Those within 0.3 eV can differ, since a flatter band nearby can outweigh that state.", "The empty d shell of Cs isn't projected on, so the other atoms' shares take in part of that weight.", "These states are calculated without spin–orbit coupling, which would split Cs 5p and Sn 5p.", "The remaining notes are on the crystal's structure and ground state.", "The gap of a halide in r²SCAN+rVV10 is typically 25 to 35% too narrow, by our tests."], "caution": "Some of these results are doubtful; see the notes after them.", "structure": {"cell": {"a": 9.167, "b": 12.704, "c": 9.959, "beta": 112.14}, "sites": [["Cs", "4e", 0, 0.3509, 0.25], ["Cd", "4e", 0, 0.6861, 0.25], ["Sn", "4a", 0, 0, 0], ["Cl", "4e", 0, 0.0857, 0.25], ["Cl", "8f", 0.112, 0.2077, 0.6044], ["Cl", "8f", 0.1842, 0.4255, 0.9482]], "relaxed_in": "r²SCAN+rVV10", "starting_structure": "a calculated one from the Alexandria database"}, "values": {"filled_shells": {"Cs 5p": {"electrons_per_atom": 6.0, "centre_eV": -7.42, "lower_mark_eV": -7.5, "upper_mark_eV": -7.2}, "Cd 4d": {"electrons_per_atom": 10.0, "centre_eV": -8.22, "lower_mark_eV": -8.3, "upper_mark_eV": -7.6}, "Sn 5s": {"electrons_per_atom": 1.9, "centre_eV": -4.73, "lower_mark_eV": -8.0, "upper_mark_eV": -0.3}, "Sn 5p": {"electrons_per_atom": 1.3, "centre_eV": null, "lower_mark_eV": null, "upper_mark_eV": -2.8}, "Cl 3p": {"electrons_per_atom": 5.6, "centre_eV": -2.81, "lower_mark_eV": -4.6, "upper_mark_eV": -2.0}}, "shares_within_0.3_eV_of_the_valence_band_top_percent": {"Cl 3p": 61, "Sn 5s": 35, "Sn 5p": 1, "the rest": 3}, "shares_within_0.3_eV_of_the_conduction_band_bottom_percent": {"Sn 5p": 42, "Cl 3p": 13, "the rest": 45}, "shares_of_the_highest_filled_state_percent": {"Cl 3p": 62, "Sn 5s": 36, "the rest": 2}, "shares_of_the_lowest_empty_state_percent": {"Sn 5p": 47, "Cl 3p": 9, "the rest": 44}}, "ground_state": {"method": "r²SCAN+rVV10", "program": "our DFT code", "energy_above_hull_meV_per_atom": 93, "magnetic_order": "none"}, "notes_on_the_results": {"notes": ["Part of Sn 5p lies far down, among the s bands, which pull its lower mark down to −15.2 eV, and can pull its centre too, which comes out at −5.48 eV, so neither is given as a value.", "The highest energy at which Cs 5p holds most of the states is −7.33 eV, and the next band begins 0.30 eV above that.", "The rest of the states lies in shells that aren't named, such as most elements' outer s, or in no orbital, as between the atoms. At the conduction-band bottom it is so large that the named shells are a poor description. Most metals' empty p shells aren't projected on, so their neighbours' counts and shares take in part of that weight."]}, "run_times": {"this_property": ["Our DFT code, r²SCAN+rVV10 single point with density of states (16 atoms, 48 k-points, 384-point k-mesh for the density of states): 2.1 min on 16 vCPUs (Intel Xeon)."]}}